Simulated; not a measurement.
{"material": "amorphous Sb₃₅Se₆₅", "nominal_atomic_percent": {"Sb": 35.0, "Se": 65.0}, "how_its_cells_were_made": "A learned potential (a NEP) cooled 6 melts of about 99 atoms (starting temperature 1200 K) at 0.7 to 2.1 K/ps, under 0.3 GPa, and another, PET-MAD, annealed them. VASP, in r²SCAN+rVV10 without spin, then relaxed each glass's atoms and volume at 0 K. The melts were cooled under a load, which was chosen to bring six trial glasses near their measured densities. So fast a quench leaves more disorder than a real glass has, and the composition may really crystallise or unmix.", "remarks": ["Some of these results are doubtful; see the notes after them."], "cell": "Number 5 of 5. One cell's values scatter about the glass's.", "atoms_in_the_cell": {"Sb": 34, "Se": 64}, "structure": {"method": "A learned potential's quench, last relaxed in r²SCAN+rVV10 by our DFT code.", "cubic_cell_side_angstrom": 14.308, "positions_angstrom": {"Sb": [[7.16, 12.65, 0.76], [11.47, 8.82, 7.28], [8.5, 7.96, 5.16], [0.14, 2.86, 9.05], [3.04, 6.55, 11.21], [0.66, 12.55, 5.87], [4.01, 2.84, 11.31], [10.67, 12.01, 4.34], [0.97, 1.45, 0.54], [7.93, 1.67, 6.08], [9.23, 12.28, 7.95], [10.71, 3.54, 9.5], [5.28, 4.2, 7.47], [13.43, 7.36, 12.27], [6.13, 0.6, 9.28], [4.29, 11.01, 2.26], [4.8, 7.71, 5.94], [8.74, 5.69, 13.15], [1.56, 6.89, 0.77], [8.27, 2.24, 0.83], [9.49, 4.41, 3.39], [11.65, 7.87, 1.3], [0.06, 11.22, 10.98], [2.78, 4.94, 3.63], [9.52, 0.21, 11.51], [12.32, 5.06, 6.62], [8.48, 8.96, 11.53], [5.39, 6.61, 0.66], [0.75, 1.91, 4.84], [6.36, 10.92, 5.57], [2.7, 9.76, 8.8], [13.26, 0.26, 11.69], [5.87, 11.67, 11.45], [1.32, 9.09, 4.76]], "Se": [[11.31, 11.63, 10.12], [0.41, 10.59, 7.88], [10.25, 2.7, 11.96], [9.03, 6.42, 10.69], [5.86, 10.51, 0.19], [10.75, 9.26, 4.65], [9.29, 11.25, 1.8], [3.52, 8.13, 13.77], [10.59, 3.29, 1.33], [6.01, 9.09, 10.82], [3.58, 1.25, 0.59], [7.04, 3.95, 2.31], [9.98, 6.75, 7.3], [3.59, 13.53, 13.7], [1.3, 13.91, 3.38], [8.48, 0.52, 2.86], [9.38, 6.8, 2.39], [7.82, 4.16, 6.8], [13.02, 11.2, 3.21], [3.25, 2.55, 4.47], [8.2, 12.81, 5.47], [8.87, 0.73, 8.45], [5.48, 1.03, 6.74], [2.72, 4.33, 9.59], [13.51, 7.32, 6.91], [8.6, 8.19, 13.99], [11.26, 1.42, 5.36], [0.58, 4.14, 6.79], [7.81, 9.53, 7.24], [3.69, 0.54, 10.19], [0.03, 13.42, 9.64], [2.73, 11.12, 11.0], [6.25, 3.34, 9.87], [13.65, 13.24, 2.24], [1.04, 5.53, 12.62], [14.21, 8.95, 14.18], [0.51, 3.54, 1.85], [12.48, 4.92, 3.92], [1.64, 0.43, 6.89], [10.87, 0.53, 3.26], [2.43, 11.95, 0.65], [8.37, 11.56, 12.18], [11.95, 5.91, 13.91], [6.96, 0.46, 11.91], [7.15, 9.63, 3.5], [2.33, 7.34, 6.41], [12.93, 4.85, 9.95], [1.27, 7.83, 9.85], [13.33, 6.97, 3.15], [2.83, 8.39, 2.78], [11.0, 12.11, 0.3], [0.81, 2.03, 12.23], [5.66, 13.22, 2.79], [3.6, 4.75, 1.11], [5.63, 6.71, 8.19], [10.55, 0.01, 14.0], [11.58, 12.41, 6.8], [6.11, 12.31, 8.88], [6.1, 5.39, 12.82], [2.83, 11.22, 5.21], [13.96, 12.58, 13.19], [10.82, 9.37, 10.32], [5.24, 5.59, 4.53], [12.11, 1.59, 8.53]]}}, "density": {"method": "The volume that VASP's r²SCAN+rVV10 gave after the learned potential's quench.", "known_error": "It was about 4% under the measured density in 32 chalcogenide glasses and films.", "g_per_cm3": 5.21}, "thermal_conductivity": {"method": "Calculated by the harmonic theory of Allen and Feldman, in r²SCAN+rVV10 without spin, by our plane-wave PAW DFT code. That relaxed the cell's atoms again at its volume, to 0.003 eV/Å, and found its force constants by perturbation theory, at 300 eV and Γ. They were interpolated to 4×4×4 wavevectors. The long-ranged forces of the Born charges are left out in this cell, where the filled and empty levels at that k-point, which may be a defect's, lie within 0.5 eV, and the levels there are smeared by 0.05 eV. A mode's diffusivity sums its couplings to the others by the heat flux, and we gave that sum's delta function a Gaussian's standard deviation of 0.35 meV, which is four spacings of the lower half of the modes. The modes have Bose–Einstein statistics, and the structure is frozen at every temperature. Anharmonicity, the long free paths of sound waves, any electrons' heat and a film's interfaces are left out.", "known_error": "It usually reads low, and it failed its check on changes. For about 35 chalcogenide glasses and films at room temperature, it gave a median of about 0.75 of the measured value, and 0.6 to 1.15 for eight in ten. Most bulk selenides read about 0.7, as did Ge₂Sb₂Te₅, the best-measured film, while one laboratory's films and two Te-rich glasses mostly read high. It followed the changes among bulk Ge–Ga–Se glasses, but among like tellurides it did worse than assuming none. Other temperatures are unchecked, and many such glasses soften or crystallise below 600 K.", "at_300_k_w_per_m_k": 0.162, "along_x_y_and_z_at_300_k_w_per_m_k": [0.146, 0.174, 0.165], "by_temperature_w_per_m_k": {"100 K": 0.146, "150 K": 0.155, "200 K": 0.159, "250 K": 0.161, "300 K": 0.162, "400 K": 0.163, "500 K": 0.163, "600 K": 0.164}}, "notes_on_the_results": {"remarks": ["2 of the 6 melts showed Bragg peaks at first, and ended amorphous only when cooled again, faster.", "1 of the 6 melts ended with crystallites or stacked layers, and is left out."]}, "run_times": ["r²SCAN+rVV10 relaxation, perturbation theory and Allen–Feldman sums in our DFT code (98 atoms): 1,066 s on 16 vCPUs (AMD EPYC)."]}